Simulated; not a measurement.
{"formula": "FeOTe", "space_group": "Pmma", "property": "magnetic ground state among collinear orders", "method": {"name": "r²SCAN+rVV10", "program": "dft", "known_error": "On oxides and halides that come out as metals without a U in our tests, it told rightly whether a magnet has a net moment or is an antiferromagnet in 25 of 44, and gave moments to 32 of 38 that have no magnetic order. Its competing phases and elements may have used any of our builds. Put on one zero, their energies agreed within 0.13 meV per atom in nine of ten, but about one magnetic run in fifty ended in another state."}, "notes": ["The moments are spins alone, and a site's is that within a sphere whose radius is about 0.4 of its atom's shortest bond.", "The values with spin–orbit coupling rest on a further run, with no atom moved and the spins started along c. All the others leave it out.", "Plain r²SCAN's moments in the antiferromagnetic metals that we tested were about right where the measured ones are large, but 1 to 2 μB too high where those are about 2 μB or less. Plain r²SCAN also gives moments, small or large, to many metals that have no magnetic order.", "Without a U, r²SCAN+rVV10 can turn an insulating oxide or halide with moments into a metal."], "caution": "Some of these results are doubtful; see the notes after them.", "values": {"magnetic_order": "antiferromagnetic", "kind_of_order_is_decided_in_this_method": true, "net_moment_μB_per_formula_unit": 0.0, "site_moments_μB": {"Fe": [3.41, -3.41], "O": [0.12, -0.12]}, "with_spin_orbit": {"sizes_of_spin_moments_μB": {"Fe": 3.41}}, "without_it_on_the_same_k_points": {"sizes_of_spin_moments_μB": {"Fe": 3.42}}, "list_of_orders": [{"order": "spins opposed in 1/4 of the Fe–Fe pairs at 2.93 Å, half at 4.14 Å and all at 5.93 Å", "energy_meV_per_magnetic_atom": -50}, {"order": "spins opposed in none of the Fe–Fe pairs at 2.93 Å, none at 4.14 Å and all at 5.93 Å", "energy_meV_per_magnetic_atom": -49}, {"order": "spins opposed in 1/4 of the Fe–Fe pairs at 2.93 Å, half at 4.14 Å and none at 5.93 Å", "energy_meV_per_magnetic_atom": -40}, {"order": "spins opposed in half of the Fe–Fe pairs at 2.93 Å, all at 4.14 Å and none at 5.93 Å", "energy_meV_per_magnetic_atom": -38}, {"order": "the ground state's order (spins opposed in half of the Fe–Fe pairs at 2.93 Å, half at 4.14 Å and all at 5.93 Å)", "energy_meV_per_magnetic_atom": -35}, {"order": "spins opposed in half of the Fe–Fe pairs at 2.93 Å, all at 4.14 Å and all at 5.93 Å", "energy_meV_per_magnetic_atom": -21}, {"order": "parallel spins", "energy_meV_per_magnetic_atom": 0}]}, "structure": {"cell": {"a": 4.43, "b": 5.801, "c": 3.903}, "sites": [["Fe", "2e", 0.25, 0, 0.2468], ["O", "2e", 0.25, 0, 0.7473], ["Te", "2f", 0.25, 0.5, 0.2502]], "relaxed_in": "r²SCAN+rVV10", "starting_structure": "a calculated one from the Alexandria database"}, "ground_state": {"method": "r²SCAN+rVV10", "program": "dft", "energy_above_hull_meV_per_atom": 216}, "notes_on_the_results": {"notes": ["By their coarse meshes of k-points, the list's energies can be several meV off.", "The crystal's structure is within 0.1 Å of space group Cmmm.", "The crystal's relaxation began in space group P4/mmm with 3 atoms in the primitive cell, and didn't keep that symmetry.", "Another structure of this formula, one from Alexandria in space group Pm, lies 72 meV per atom below the crystal.", "Spins are opposed in all of the Fe–Fe pairs at 2.94 Å and in none at 2.97 Å. The spins form (011) layers 1.6 Å apart, two up and two down. In the usual tetragonal axes of the undistorted crystal, they are (112) layers. The pairs that O or Te bridges at over 140° are Fe–O–Fe at 3.90 Å (180°), all opposed; Fe–O–Fe at 4.43 Å (179°), all parallel; and Fe–Te–Fe at 5.80 Å (179°), all opposed.", "This is the lowest state found from 15 collinear starts. The list's distances and energies, per Fe, are from rougher runs with fewer k-points, on the structure relaxed from parallel spins. With the two compared states relaxed and with the full k-points, this state lies 89 meV per Fe below parallel spins. The order that is lowest in the list ends 22 meV per Fe above this one. The list leaves out further states, from −24 up.", "This order ends lower than in the list, after a relaxation that strains the crystal by up to 6.8%."]}}